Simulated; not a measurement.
{"guest": "H", "face": "NiSi(111)", "about": "H in place of Si, from the face inwards. That bears on whether it gathers at the face of a growing film of NiSi, or is buried in it. The face was cut from the crystal with a = 5.16, b = 3.36, c = 5.60 Å, with Ni and Si outermost.", "method": "Plane-wave PAW DFT in VASP 6.6.1, with its usual datasets at 450 eV. rev-vdW-DF2 made the structures, from the proposals of the learned potential PET-MAD. RPBE, BEEF-vdW and r²SCAN+rVV10 are single points on those, with all lengths scaled to each one's own lattice. The face is an ideal one, in a small cell with no other defect, and energies are electronic unless they say otherwise. The slab is Ni36Si40, 10.7 Å thick with its lowest 26 atoms held, in a cell of 0.77 nm² by 24.3 Å. Its k-mesh is 2×3 shifted for structures and 4×5 shifted for energies, which are extrapolated from a Gaussian smearing of 0.2 eV, and have a dipole correction. The slab's runs have no spin, and each state was tested for a magnet from one start in rev-vdW-DF2. As the clean slab relaxed, an atom moved by 0.33 Å from the ideal cut. Against rev-vdW-DF2's, lengths are +1.0% in RPBE, +0.5% in BEEF-vdW, -0.8% in r²SCAN+rVV10. The guest is counted from ½ H2, in the gas, and the atom that it replaces from solid Si, which needn't be in equilibrium with this compound.", "search": "One Si atom was replaced in each of 4 of its planes. At each site, PET-MAD relaxed 32 starts up to 1.5 Å off the site, and DFT the lowest one or two that stayed within 2.4 Å of it and left the other atoms on theirs. Any structure in which whole planes of the film had slid was set aside, even if lower, since these values are for the unfaulted film. The guest may be lower between the atoms, on top of the face, or where a neighbour has filled the site, none of which is sought here, and nor is any barrier.", "known_errors": ["Our check against measurements, mostly quoted ones, had only lone atoms in pure metals, with no halogen and only two on a lattice site. It added the interstitials' zero-point energies. For the deepest H's energy against the enthalpy of solution in the bulk, in 14 cases (H), rev-vdW-DF2 was off by a mean 0.11 eV (24% of their mean size), and by 21% in the changes between them, which met our mark. The first figure is 42% in RPBE, 52% in BEEF-vdW and 23% in r²SCAN+rVV10. For the face's state against the deepest, beside the enthalpy of segregation, in 15 cases (C, S, Si and H), rev-vdW-DF2 was off by a mean 0.29 eV (23% of their mean size), and by 56% in the changes between them, which missed our mark. The first figure is 25% in RPBE, 25% in BEEF-vdW and 30% in r²SCAN+rVV10. Those on a lattice site were off by 0.70 eV (50%) and 0.75 eV (79%), against measurements that we had marked beforehand as weak.", "In random samples, the differences between a case's states and tops moved by a mean 0.01 eV (1% of their mean size) and at most 0.10 eV, in 174 cases, with two more k-points each way in rev-vdW-DF2. Lone atoms' formation energies then moved by a mean 0.01 eV (1% of their mean size) and at most 0.14 eV, in 171 cases. The Bader charges' grid wasn't tested.", "Our DFT code, a second code with its own datasets, differed on the energies between states and tops by a mean 0.02 eV (1% of their mean size) and at most 0.14 eV, in 122 cases, and in r²SCAN+rVV10 by a mean 0.02 eV (1% of their mean size) and at most 0.15 eV, in 122 cases. It didn't repeat the formation energies.", "On lattice sites, a larger slab moved those differences in rev-vdW-DF2 by a mean 0.11 eV (13% of their mean size) and at most 0.53 eV, in 18 cases, and the formation energies by a mean 0.09 eV (5% of their mean size) and at most 0.59 eV, in 20 cases.", "Between the atoms, a larger slab moved those differences in rev-vdW-DF2 by a mean 0.08 eV (4% of their mean size) and at most 0.37 eV, in 9 cases, and the formation energies by a mean 0.05 eV (4% of their mean size) and at most 0.20 eV, in 9 cases.", "With three times the starts, on the same potential, 1 of 119 states and 1 of 15 tops were new or over 0.05 eV lower."], "sites": [{"site_under_the_outermost_atoms_Å": 0.0, "the_guest_lies": "at the side of the vacancy, whose own cost these energies include", "formation_energy_eV": {"rev-vdW-DF2": 0.72, "RPBE": 0.66, "BEEF-vdW": 0.66, "r²SCAN+rVV10": 0.65, "range": "0.07 eV, 10% of their mean size", "signs": "agree"}, "energy_over_that_at_4.9_Å_eV": {"rev-vdW-DF2": -0.94, "RPBE": -0.96, "BEEF-vdW": -1.02, "r²SCAN+rVV10": -0.97, "range": "0.08 eV, 8% of their mean size", "signs": "agree"}, "in_rev-vdW-DF2": {"move_off_the_site_Å": 1.93, "height_over_the_clean_face's_outermost_atoms_Å": 0.48, "nearest_neighbours_Å": {"Ni": [1.6], "Si": [1.66]}, "bader_charge_e": -0.48, "largest_move_of_a_film_atom_Å": 0.42, "it_and_its_neighbours_Å": "H 0.00 0.00 0.48; Ni 1.16 -0.36 -0.56; Si -1.28 -0.01 -0.57"}}, {"site_under_the_outermost_atoms_Å": 0.3, "the_guest_lies": "at the side of the vacancy, whose own cost these energies include", "formation_energy_eV": {"rev-vdW-DF2": 1.0, "RPBE": 0.93, "BEEF-vdW": 0.92, "r²SCAN+rVV10": 0.94, "range": "0.08 eV, 8% of their mean size", "signs": "agree"}, "energy_over_that_at_4.9_Å_eV": {"rev-vdW-DF2": -0.67, "RPBE": -0.69, "BEEF-vdW": -0.75, "r²SCAN+rVV10": -0.68, "range": "0.08 eV, 11% of their mean size", "signs": "agree"}, "in_rev-vdW-DF2": {"move_off_the_site_Å": 0.98, "height_over_the_clean_face's_outermost_atoms_Å": 0.03, "nearest_neighbours_Å": {"Ni": [1.62, 1.66]}, "bader_charge_e": -0.23, "largest_move_of_a_film_atom_Å": 0.21, "it_and_its_neighbours_Å": "H 0.00 0.00 0.03; Ni -0.43 1.47 -0.50; Ni 1.62 0.00 -0.31"}}, {"site_under_the_outermost_atoms_Å": 2.5, "the_guest_lies": "at the side of the vacancy, whose own cost these energies include", "formation_energy_eV": {"rev-vdW-DF2": 1.88, "RPBE": 1.81, "BEEF-vdW": 1.85, "r²SCAN+rVV10": 1.84, "range": "0.07 eV, 4% of their mean size", "signs": "agree"}, "energy_over_that_at_4.9_Å_eV": {"rev-vdW-DF2": 0.21, "RPBE": 0.2, "BEEF-vdW": 0.18, "r²SCAN+rVV10": 0.22, "range": "0.04 eV, 20% of their mean size", "signs": "agree"}, "in_rev-vdW-DF2": {"move_off_the_site_Å": 1.01, "height_over_the_clean_face's_outermost_atoms_Å": -3.0, "nearest_neighbours_Å": {"Ni": [1.66, 1.76, 1.78]}, "bader_charge_e": -0.19, "largest_move_of_a_film_atom_Å": 0.57, "it_and_its_neighbours_Å": "H 0.00 0.00 -3.00; Ni 1.21 -0.58 -3.97; Ni -1.06 0.77 -4.17; Ni 0.96 0.95 -1.84"}}, {"site_under_the_outermost_atoms_Å": 4.9, "the_guest_lies": "at the side of the vacancy, whose own cost these energies include", "formation_energy_eV": {"rev-vdW-DF2": 1.67, "RPBE": 1.62, "BEEF-vdW": 1.67, "r²SCAN+rVV10": 1.62, "range": "0.05 eV, 3% of their mean size", "signs": "agree"}, "in_rev-vdW-DF2": {"move_off_the_site_Å": 0.94, "height_over_the_clean_face's_outermost_atoms_Å": -5.46, "nearest_neighbours_Å": {"Ni": [1.66, 1.8, 1.8]}, "bader_charge_e": -0.2, "largest_move_of_a_film_atom_Å": 0.23, "it_and_its_neighbours_Å": "H 0.00 0.00 -5.46; Ni 1.21 -0.51 -6.47; Ni -1.06 0.83 -6.65; Ni 0.96 0.98 -4.30"}}], "run_times": ["rev-vdW-DF2 single points on a crystal at several volumes in VASP, 2 runs (2 to 8 atoms): 395 to 1,259 s each on 16 vCPUs (AMD EPYC).", "RPBE single points on a crystal at several volumes in VASP, 2 runs (2 to 8 atoms): 23 to 200 s each on 16 vCPUs (AMD EPYC).", "BEEF-vdW single points on a crystal at several volumes in VASP, 2 runs (2 to 8 atoms): 395 to 592 s each on 16 vCPUs (AMD EPYC).", "r²SCAN+rVV10 single points on a crystal at several volumes in VASP, 2 runs (2 to 8 atoms): 367 to 719 s each on 16 vCPUs (AMD EPYC).", "a search with the learned potential PET-MAD, 5 runs (76 atoms): 59 to 112 s each on 16 vCPUs (AMD EPYC, Intel Xeon).", "rev-vdW-DF2 relaxation of a slab in VASP, with the learned potential PET-MAD choosing the steps, 10 runs (76 atoms): 432 to 814 s each on 16 vCPUs (AMD EPYC, Intel Xeon).", "rev-vdW-DF2 single point on a slab in VASP, with Bader's charges by critic2, 6 runs (76 atoms): 684 to 1,052 s each on 16 vCPUs (AMD EPYC, Intel Xeon).", "RPBE, BEEF-vdW and r²SCAN+rVV10 single points on a slab in VASP, 5 runs (76 atoms): 3,419 to 4,219 s each on 16 vCPUs (AMD EPYC).", "rev-vdW-DF2 test for spin in VASP, 5 runs (76 atoms): 2,141 to 6,387 s each on 16 vCPUs (AMD EPYC, Intel Xeon).", "rev-vdW-DF2 relaxation of a molecule, and its single points in four functionals, in VASP (2 atoms): 132 s on 16 vCPUs (AMD EPYC)."]}